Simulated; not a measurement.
{"material": "Ge/AlAs on GaAs(110)", "family": "junctions between semiconductors of different families", "design": {"substrate": "GaAs", "face": "110", "first": "Ge", "second": "AlAs"}, "junction": "Ge/AlAs on GaAs(110)", "substrate": "GaAs", "face": "110", "method": "VASP. Each layer is strained to the substrate's lattice and relaxed in r²SCAN+rVV10. Its band edges are HSE06's, plus the shift that spin–orbit coupling gives the valence edge in r²SCAN. A superlattice of the two, relaxed in r²SCAN, lines them up. An alloy's conduction edge is the centre of its lowest unfolded valley.", "check_against_measurements": {"summary": "Against 14 measured junctions between families, the barrier for holes missed by 0.38 eV on average and by up to 0.75. Ten have germanium or its tin alloy as one side, six of them from one laboratory, and all ten steps came out too large in size. Only two join a III–V to a II–VI, and both came out about 0.2 eV too small. The other two, with silicon and copper chloride, came out 0.6 eV too small, and silicon-rich layers were left out of these rules after that was seen. Ten were measured on (001), where the offset depends on the interface's make-up, and all were calculated on (110). Barriers for electrons missed by 0.34 on average, their changes were no better than predicting none, and the gaps weren't scored.", "properties": {"barrier for holes": {"bar": "missed, with values 0.38 eV off on average against a bar of 0.34, though its error in a change is 0.17 where predicting no change has 0.49", "least_change_taken_as_resolved": "0.65 eV"}}, "failed": {"barrier for electrons": "an error in a change of 0.34 eV, against a bar of 0.17 and 0.33 for predicting no change"}}, "limits": "The atoms are at rest and the interfaces abrupt. Each layer is taken as coherent and uniform, whether or not it could be grown so. This method's gaps are mostly too small, by up to about 0.3 eV in cubic III–V compounds, 0.5 in cubic II–VI ones and 0.9 in ZnO, so it can close a narrow gap that is really open. Real interfaces between families mix and dope each other, which is left out.", "definition": "A barrier is the step in energy that a carrier meets in passing from the first layer into the second, as the mean of the superlattice's two interfaces. For electrons it is the second layer's conduction edge less the first's, and for holes the first layer's valence edge less the second's.", "barriers_eV": {"HSE06": {"electrons": -0.001, "holes": 1.257}, "HSE06 with spin–orbit coupling": {"electrons": -0.001, "holes": 1.259}}, "alignment_as_calculated": "of type II, with electrons in the second layer and holes in the first, whose edges lie 0.71 eV apart, though its smaller barrier is near enough to zero for the method's error to change the type", "first_layer": {"material": "Ge", "cell": "four atoms", "unstrained_a_by_Vegards_law_A": 5.65, "mean_strain_in_plane_percent": 0.02, "strain_along_growth_axis_percent": 0.04, "mean_tensile_stress_in_plane_GPa": -0.0, "mean_bond_lengths_A": {"Ge–Ge": 2.447}, "band_gap_eV": {"HSE06": 0.806, "HSE06 with spin–orbit coupling": 0.711}, "HSE06_valleys_above_conduction_edge_eV": {"L": [0.0, 0.0, -0.0, -0.0], "Γ": [0.08], "Δ": [0.24, 0.24, 0.24], "X": [0.44, 0.44, 0.44]}, "r2SCAN_splitting_of_top_two_valence_bands_eV": 0.002, "structure_before_relaxing": {"cell_A": [[3.996, 0.0, 0.0], [0.0, 5.651, 0.0], [0.0, 0.0, 3.995]], "symbols": ["Ge", "Ge", "Ge", "Ge"], "positions_A": [[0.0, 0.0, 0.999], [0.0, 1.413, 2.996], [1.998, 2.826, 2.996], [1.998, 4.238, 0.999]]}, "structure_after_relaxing": {"cell_A": [[3.996, 0.0, 0.0], [0.0, 5.651, 0.0], [0.0, 0.0, 3.997]], "symbols": ["Ge", "Ge", "Ge", "Ge"], "positions_A": [[0.0, 0.0, 0.999], [-0.0, 1.413, 2.998], [1.998, 2.826, 2.998], [1.998, 4.238, 0.999]]}}, "second_layer": {"material": "AlAs", "cell": "four atoms", "unstrained_a_by_Vegards_law_A": 5.665, "mean_strain_in_plane_percent": -0.25, "strain_along_growth_axis_percent": 0.19, "mean_tensile_stress_in_plane_GPa": -0.4, "mean_bond_lengths_A": {"Al–As": 2.451}, "band_gap_eV": {"HSE06": 2.063, "HSE06 with spin–orbit coupling": 1.969}, "HSE06_valleys_above_conduction_edge_eV": {"X": [0.01, 0.01, -0.0], "Δ": [0.16, 0.16, 0.15], "L": [0.86, 0.86, 0.82, 0.82], "Γ": [0.85]}, "r2SCAN_splitting_of_top_two_valence_bands_eV": 0.02, "structure_before_relaxing": {"cell_A": [[3.996, 0.0, 0.0], [0.0, 5.651, 0.0], [0.0, 0.0, 4.012]], "symbols": ["Al", "As", "Al", "As"], "positions_A": [[0.0, 0.0, 1.003], [0.0, 1.413, 3.009], [1.998, 2.826, 3.009], [1.998, 4.238, 1.003]]}, "structure_after_relaxing": {"cell_A": [[3.996, 0.0, 0.0], [0.0, 5.651, 0.0], [0.0, 0.0, 4.013]], "symbols": ["Al", "As", "Al", "As"], "positions_A": [[-0.0, 0.001, 1.003], [0.0, 1.411, 3.01], [1.998, 2.827, 3.01], [1.998, 4.237, 1.003]]}}, "superlattice_before_relaxing": {"cell_A": [[3.996, 0.0, 0.0], [0.0, 5.651, 0.0], [0.0, 0.0, 32.041]], "symbols": ["Ge", "Ge", "Ge", "Ge", "Ge", "Ge", "Ge", "Ge", "Ge", "Ge", "Ge", "Ge", "Ge", "Ge", "Ge", "Ge", "Al", "As", "Al", "As", "Al", "As", "Al", "As", "Al", "As", "Al", "As", "Al", "As", "Al", "As"], "positions_A": [[0.0, 0.0, 0.999], [0.0, 1.413, 2.998], [1.998, 2.826, 2.998], [1.998, 4.238, 0.999], [0.0, 0.0, 4.996], [0.0, 1.413, 6.994], [1.998, 2.826, 6.994], [1.998, 4.238, 4.996], [0.0, 0.0, 8.993], [0.0, 1.413, 10.991], [1.998, 2.826, 10.991], [1.998, 4.238, 8.993], [0.0, 0.0, 12.99], [0.0, 1.413, 14.988], [1.998, 2.826, 14.988], [1.998, 4.238, 12.99], [0.0, 0.001, 16.991], [0.0, 1.411, 18.997], [1.998, 2.827, 18.997], [1.998, 4.237, 16.991], [0.0, 0.001, 21.004], [0.0, 1.411, 23.011], [1.998, 2.827, 23.011], [1.998, 4.237, 21.004], [0.0, 0.001, 25.018], [0.0, 1.411, 27.024], [1.998, 2.827, 27.024], [1.998, 4.237, 25.018], [0.0, 0.001, 29.031], [0.0, 1.411, 31.038], [1.998, 2.827, 31.038], [1.998, 4.237, 29.031]]}, "superlattice_after_relaxing": {"cell_A": [[3.996, 0.0, 0.0], [0.0, 5.651, 0.0], [0.0, 0.0, 32.041]], "symbols": ["Ge", "Ge", "Ge", "Ge", "Ge", "Ge", "Ge", "Ge", "Ge", "Ge", "Ge", "Ge", "Ge", "Ge", "Ge", "Ge", "Al", "As", "Al", "As", "Al", "As", "Al", "As", "Al", "As", "Al", "As", "Al", "As", "Al", "As"], "positions_A": [[0.0, 0.022, 1.043], [0.0, 1.513, 2.989], [1.998, 2.927, 3.001], [1.998, 4.263, 0.957], [0.0, 0.087, 4.985], [0.0, 1.498, 6.987], [1.998, 2.912, 7.002], [1.998, 4.324, 5.004], [0.0, 0.086, 8.987], [0.0, 1.499, 10.984], [1.998, 2.912, 11.004], [1.998, 4.323, 9.003], [-0.0, 0.101, 12.987], [-0.0, 1.437, 15.03], [1.998, 2.846, 14.945], [1.998, 4.338, 13.0], [-0.0, -0.042, 16.997], [0.0, 1.327, 19.029], [1.998, 2.735, 19.007], [1.998, 4.182, 17.019], [-0.0, -0.08, 21.024], [-0.0, 1.334, 23.021], [1.998, 2.747, 23.007], [1.998, 4.158, 21.003], [-0.0, -0.078, 25.02], [-0.0, 1.333, 27.023], [1.998, 2.745, 27.003], [1.998, 4.159, 25.006], [-0.0, -0.09, 29.021], [-0.0, 1.356, 31.009], [1.998, 2.784, 31.031], [1.998, 4.153, 28.999]]}, "run_times": ["r²SCAN+rVV10 relaxation of a strained layer in VASP, 2 runs (4 atoms): 49 to 121 s each on 16 vCPUs (AMD EPYC, Intel Xeon).", "r²SCAN and HSE06 levels of a strained layer in VASP, 2 runs (4 atoms): 58 to 413 s each on 16 vCPUs (AMD EPYC).", "r²SCAN levels of a strained layer, without and with spin–orbit coupling, in VASP, 2 runs (4 atoms): 23 to 45 s each on 16 vCPUs (AMD EPYC).", "r²SCAN relaxation of the superlattice in VASP (32 atoms): 379 s on 16 vCPUs (AMD EPYC)."]}